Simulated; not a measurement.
{"formula": "Mg2MnAsO6", "space_group": "P1", "property": "spontaneous polarisation and its reversal", "method": {"name": "r²SCAN+U (U = 1.7 eV on Mn), by the Berry phase along a path from a relaxed non-polar structure, at 0 K", "program": "The DFT code, with our own scripts for that structure, the path, the branch and the barrier", "known_error": "In our tests on 22 ferroelectric phases, the polarisation at 0 K was typically 28% from the one measured at finite temperature and usually too high, by half or more in all five with barriers under 5 meV per atom. At worst it was 6.6 times the measured one in SrBi₂Ta₂O₉ and 3.5 times in Sn₂P₂S₆, or 1.9 and 2.3 times other published values, which we took up only after seeing those misses. No measurement tests the barrier or the field."}, "notes": ["The polarisation is the change from the reference, a non-polar structure halfway to the reversed crystal, on the one branch that the Berry phase follows over 10 points of a path from there to the crystal, which are interpolated and not relaxed. It is the charge that this route carries, and one that moves other atoms, or turns whole molecules, can give another size or the opposite sign.", "The components add as vectors along the cell's oblique axes, and so aren't projections.", "The shifts of the crystal's sites run from the reference to the crystal, and are measured from the mean of the O atoms.", "References were sought only in the cell of the crystal's magnetic order. An antipolar order that needs a larger cell wasn't tried, and could lie far lower, even below the crystal.", "The remaining notes are on the crystal's structure and ground state.", "In our tests on oxides, the gap in r²SCAN with a U missed measured ones by 0.5 eV on average, and was about as often too wide as too narrow.", "r²SCAN+U can choose the wrong magnetic order, or give one to a crystal that really has none."], "caution": "Some of these results are doubtful; see the notes after them.", "values": {"spontaneous_polarisation_μC_per_cm2": 72.3, "switching_barrier_upper_bound_meV_per_atom": 76.2, "polar_well_depth_upper_bound_meV_per_atom": null, "ideal_switching_field_upper_bound_MV_per_cm": null, "its_components_along_the_axes_μC_per_cm2": {"a": -26.8, "b": 52.3, "c": -84.7}, "quanta_between_branches_μC_per_cm2": {"a": 80.6, "b": 82.6, "c": 85.5}, "shifts_along_the_polarisation_Å": {"Mg1": 0.72, "Mg2": 0.75, "Mn": 0.23, "As": 0.15, "O1": 0.35, "O2": 0.35, "O3": -0.35, "O4": -0.34, "O5": 0.06, "O6": -0.07}, "reference_band_gap_eV": 1.82, "reference_energy_above_the_crystal_meV_per_atom": null, "reference_structure": {"space_group": "C2/m", "cell": {"a": 9.173, "b": 5.194, "c": 4.876, "beta": 121.26}, "sites": [["Mg", "4i", 0.2534, 0, 0.8029], ["Mn", "2a", 0, 0, 0], ["As", "2d", 0, 0.5, 0.5], ["O", "4i", 0.2904, 0, 0.4396], ["O", "8j", 0.0795, 0.2515, 0.8223]]}}, "structure": {"cell": {"a": 4.936, "b": 5.054, "c": 5.236, "alpha": 62.54, "beta": 89.83, "gamma": 61.69}, "sites": [["Mg", "1a", 0, 0, 0], ["Mg", "1a", 0.4881, 0.0138, 0.4838], ["Mn", "1a", 0.2749, 0.4451, 0.8553], ["As", "1a", 0.7862, 0.4241, 0.3743], ["O", "1a", 0.0536, 0.2727, 0.1611], ["O", "1a", 0.1624, 0.2637, 0.6544], ["O", "1a", 0.424, 0.5209, 0.1594], ["O", "1a", 0.5695, 0.5253, 0.65], ["O", "1a", 0.697, 0.8619, 0.1847], ["O", "1a", 0.8845, 0.973, 0.6316]], "relaxed_in": "r²SCAN+U (U = 1.7 eV on Mn)", "starting_structure": "a calculated one from the Alexandria database"}, "ground_state": {"method": "r²SCAN+U", "program": "dft", "energy_above_hull_meV_per_atom": 92, "magnetic_order": "antiferromagnetic"}, "notes_on_the_results": {"notes": ["Relaxed with its symmetry held, the reference came out 49.9 meV per atom above the crystal. It is given with its own axes, origin and order of sites.", "The path has a hump, 52% of the way from the crystal to the reference. It may be far smaller or absent on a better path, and another route could be easier. Without the hump, the barrier would be the reference's own height.", "The ideal field, which is too unsure to be given as a value, came out as at most 54.3 MV/cm, from the path's steepest slope of the energy against the polarisation, with the whole crystal turning over at once. Real crystals switch at far lower fields, by moving the walls between domains, if they don't break down first.", "The path has a gap at every point that was calculated.", "With a U this crystal's electrons have several states, which weren't searched again in the reference. That could therefore lie lower, so its energy, the well's depth and the field aren't given as values. Where a reference slides back into the crystal, it is relaxed again from a symmetric filling of the orbitals, which can leave it tens of meV per atom too high."]}, "run_times": {"this_property": ["r²SCAN+U relaxation, 3 runs (20 atoms, spin-polarised): from 14 s (48 k-points, 3 steps) to 16 s (60 k-points, 9 steps) on 16 vCPUs, summing to 44 s.", "r²SCAN+U single point with band energies, 2 runs (20 atoms, 192 k-points, spin-polarised): 19 s (bands at 187 k-points) and 36 s (bands at 53 k-points) on 16 vCPUs.", "r²SCAN+U single point with Berry-phase polarisation, 12 runs (20 atoms, 120 k-points, spin-polarised): 10 to 33 s each on 16 vCPUs, summing to 3.8 min.", "Together these used 87 vCPU-minutes."]}}